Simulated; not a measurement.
{"formula": "CrMnB", "space_group": "C2/m", "property": "Bader charges", "method": {"name": "r²SCAN, with Bader's analysis of the density", "program": "our DFT code", "known_error": "In our tests on over 100 crystals, our DFT code's and VASP's mean charges of an element differed by 0.01 e in the median, and by about 0.3 e at most, in perchlorates, where our DFT code's match a calculation with all the electrons."}, "notes": ["A Bader charge is not an oxidation state: in a salt it's usually smaller, and in an alloy it also counts how the atoms share the space.", "Our own script averages the atoms' charges, and gives any maximum of the density on a bond between two like atoms of a non-metal or metalloid to those atoms.", "Electrons between the atoms, as in an electride, count as an atom's unless the density has a maximum there.", "The remaining notes are on the crystal's structure and ground state.", "r²SCAN puts the magnetic metals Cr, Fe and Co too low in energy beside many of their compounds, so one that has been made can seem unstable, most of all where that element is among its competing phases.", "r²SCAN can give a metal moments that are too large, or that the real one lacks, and can choose the wrong order."], "values": {"mean_charges_e": {"Cr": 0.62, "Mn": 0.35, "B": -0.98}, "mean_basin_volumes_Å3": {"Cr": 9.6, "Mn": 10.1, "B": 8.7}}, "structure": {"cell": {"a": 7.221, "b": 4.281, "c": 5.148, "beta": 134.39}, "sites": [["Cr", "4i", 0.1611, 0, 0.4905], ["Mn", "4i", 0.3277, 0, 0.1684], ["B", "4g", 0, 0.278, 0]], "relaxed_in": "r²SCAN", "starting_structure": "a calculated one, made by putting other elements into a structure from the Materials Project or the Crystallography Open Database and relaxing it with the learned potential PET-OMat"}, "ground_state": {"method": "r²SCAN", "program": "our DFT code", "energy_above_hull_meV_per_atom": 63, "magnetic_order": "antiferromagnetic"}, "notes_on_the_results": {"notes": ["The remaining notes are on the crystal's structure and ground state.", "The crystal's relaxation began in space group Fmmm with 6 atoms in the primitive cell, and didn't keep that symmetry."]}, "run_times": {"this_property": ["Our DFT code, r²SCAN single point with Bader charges (12 atoms, 864 k-points, spin-polarised): 45 s on 16 vCPUs (AMD EPYC)."]}}